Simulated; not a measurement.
{"formula": "SrCaSiS4", "space_group": "Ama2", "property": "band gap under pressure", "method": {"name": "r²SCAN, from cells of slightly less and more volume with the shape and atoms relaxed, at 0 K", "program": "dft", "known_error": "In our tests of r²SCAN on nine mostly stiff crystals without moments, the gap's dE/d ln V was on average 1.0 eV from the measured one and its dE/dP 7 meV per GPa, though a soft crystal's error per GPa can be many times that."}, "notes": ["The remaining notes are on the crystal's structure and ground state.", "The gap in r²SCAN is typically 20 to 30% too narrow, by our tests."], "caution": "Some of these results are doubtful; see the notes after them.", "values": {"gap_slope_with_pressure_meV_per_GPa": -0.4, "gap_slope_with_log_volume_eV": 0.01, "least_direct_gap_slope_with_log_volume_eV": -0.13, "hydrostatic_bulk_modulus_GPa": 37.6}, "structure": {"cell": {"a": 10.004, "b": 10.08, "c": 6.77}, "sites": [["Sr", "4a", 0, 0, 0], ["Ca", "4b", 0.25, 0.1879, 0.4531], ["Si", "4b", 0.25, 0.2774, 0.9777], ["S", "4b", 0.25, 0.093, 0.8228], ["S", "4b", 0.25, 0.4286, 0.7569], ["S", "8c", 0.0762, 0.2809, 0.1603]], "relaxed_in": "r²SCAN", "starting_structure": "a calculated one, made by putting other elements into a structure from the Materials Project or the Crystallography Open Database and relaxing it with the learned potential PET-OMat"}, "ground_state": {"method": "r²SCAN", "program": "dft", "energy_above_hull_meV_per_atom": 25, "band_gap_eV": 3.8, "magnetic_order": "none"}, "notes_on_the_results": {"notes": ["With 2% less and more volume (steps of 0.02 in ln V), and the shape and atoms relaxed, the pressure changes by +0.79 and −0.71 GPa, which is a bulk modulus of 37.6 GPa. Each 1% of volume changes a by 0.49%, b by 0.36% and c by 0.15%.", "The r²SCAN gap changes by −3 meV when squeezed and by −2 meV when stretched, so dE/d ln V is 0.01 eV and dE/dP is −0.4 meV per GPa. The two sides differ, so that slope is rough.", "The least direct gap changes by +3 meV when squeezed and by −2 meV when stretched, so its dE/d ln V is −0.13 eV and its dE/dP is 3.5 meV per GPa.", "A small strain leads to a lower energy, so the structure may be unstable, and these results are for it with its symmetry kept.", "A slope of under 1 eV in the volume is within the method's error, so even its sign is unsure."]}, "run_times": {"this_property": ["r²SCAN relaxation in a fixed cell, 6 runs (14 atoms, 108 k-points): from 15 s (3 steps) to 24 s (5 steps) on 16 vCPUs (AMD EPYC), summing to 1.8 min.", "r²SCAN single point with band energies, 3 runs (14 atoms, 32 k-points): from 16 s (bands at 24 k-points) to 18 s (bands at 23 k-points) on 4 vCPUs (AMD EPYC), summing to 50 s.", "Together these used 32 vCPU-minutes."]}}